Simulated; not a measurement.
{"formula": "Sc5Co", "space_group": "C2/m", "property": "magnetic ground state among collinear orders", "method": {"name": "r²SCAN", "program": "dft", "known_error": "On metals of V to Ni other than oxides and halides in our tests, it told rightly whether a magnet has a net moment or is an antiferromagnet in 82 of 96, made strong magnets' net moments 14% too large on average, and gave moments to 13 of 22 that have no magnetic order. Its competing phases and elements may have used any of our builds. Put on one zero, their energies agreed within 0.13 meV per atom in nine of ten, but about one magnetic run in fifty ended in another state."}, "notes": ["The moments are spins alone, and a site's is that within a sphere whose radius is about 0.4 of its atom's shortest bond.", "A label such as Sc1 counts that element's sites, in the structure's order.", "The polarisation is averaged over about 0.1 eV.", "Moments that are too large can reverse the polarisation's sign, as they do in iron.", "r²SCAN puts the magnetic metals Cr, Fe and Co too low in energy beside many of their compounds, so one that has been made can seem unstable, most of all where that element is among its competing phases.", "In our tests r²SCAN made most magnetic metals' net moments too large, a few by over half. A weak moment can be several times too large, and even a large one may not be real."], "caution": "Some of these results are doubtful; see the notes after them.", "structure": {"cell": {"a": 11.111, "b": 3.299, "c": 7.731, "beta": 112.15}, "sites": [["Sc", "2a", 0, 0, 0], ["Sc", "4i", 0.3326, 0, 0.2124], ["Sc", "4i", 0.3661, 0, 0.628], ["Co", "2c", 0, 0, 0.5]], "relaxed_in": "r²SCAN", "starting_structure": "a calculated one from the Alexandria database"}, "values": {"magnetic_order": "ferromagnetic", "kind_of_order_is_decided_in_this_method": true, "net_moment_μB_per_formula_unit": 0.89, "magnetisation_T": 0.079, "site_moments_μB": {"Sc1": 0.44, "Sc2": -0.03, "Sc3": -0.2, "Co": 1.28}, "spin_polarisation_at_fermi_level_percent": 34, "list_of_orders": [{"order": "parallel spins", "energy_meV_per_magnetic_atom": 0}, {"order": "spins opposed in all of the Co–Co pairs at 5.80 Å (no moment on Sc)", "energy_meV_per_magnetic_atom": 15.5}, {"order": "spins opposed in none of the Sc1–Sc1 pairs at 3.30 Å, none of the Co–Sc1 pairs at 3.87 Å, all at 5.69 Å and all of the Co–Co pairs at 5.80 Å", "energy_meV_per_magnetic_atom": 17.2}, {"order": "spins opposed in all of the Sc1–Sc1 pairs at 3.30 Å, all of the Co–Sc1 pairs at 3.87 Å, half at 5.69 Å and half of the Co–Co pairs at 5.80 Å (0.2 μB on Sc)", "energy_meV_per_magnetic_atom": 136}]}, "ground_state": {"method": "r²SCAN", "program": "dft", "energy_above_hull_meV_per_atom": 36}, "notes_on_the_results": {"notes": ["By their coarse meshes of k-points, the list's energies can be several meV off.", "This is the lowest state found from 11 collinear starts. The list's distances and energies, per Co, are from rougher runs with fewer k-points, on the structure relaxed from parallel spins. With the two compared states relaxed and with the full k-points, the best other state lies 8.1 meV per Co higher. The list leaves out further states, from +31 up."]}}